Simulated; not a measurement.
{"formula": "Ba8Bi4O17", "space_group": "P1", "property": "Seebeck coefficient against doping and temperature", "of": {"carriers": "holes"}, "method": {"name": "Boltzmann equation at a constant relaxation time, on HSE06's bands with spin–orbit coupling, as our own script fitted them to its levels and r²SCAN's", "program": "The DFT code and BoltzTraP2 26.3.1", "known_error": "In our only tests with gaps over 1 eV in r²SCAN, on three oxides and TiCoSb, whose gaps reach 2.2 eV, it fell short of all 14 measured coefficients, typically by a third. Our checks add no k-points between the lines that a note describes, so a value can occasionally be off by several times what they show, above all where many bands cross near an edge, as in a supercell."}, "notes": ["Each mass is that of one parabolic band with as many holes and the same conductivity or Seebeck coefficient.", "While one sign of carrier conducts, the coefficient depends on how the relaxation time changes with energy, and not on its length. The second set of values has scattering in proportion to the density of states, which in doped crystals missed measurements by more, nearly always falling short, and sometimes had the wrong sign.", "The highest power factor is sought among the dopings of 10¹⁷ to 10²¹ per cm³ that give the coefficient the carriers' own sign, and leave the Fermi level within 0.5 eV of the gap.", "Doping only moves the Fermi level in the static crystal's bands, which is crude at 10²¹ per cm³. Phonon drag and polarons are left out, and whether the crystal can be so doped or so heated isn't calculated.", "The remaining notes are on the crystal's structure and ground state.", "The gap in r²SCAN is typically 20 to 30% too narrow, by our tests."], "caution": "Some of these results are doubtful; see the notes after them.", "values": {"net_doping_per_cm3": [1e+18, 1e+19, 1e+20, 1e+21], "seebeck_coefficient_microvolt_per_K": {"300 K": [483, 284, 91, null], "600 K": [540, 341, 145, null], "900 K": [574, 375, 178, 12]}, "seebeck_coefficient_with_scattering_by_density_of_states_microvolt_per_K": {"300 K": [479, 280, 85, null], "600 K": [530, 332, 134, null], "900 K": [560, 361, 162, -24]}, "seebeck_coefficient_by_axis_microvolt_per_K": {"best conducting": {"300 K": [483, 284, 91, null], "600 K": [540, 342, 146, null], "900 K": [575, 376, 179, 14]}, "second": {"300 K": [483, 284, 92, null], "600 K": [540, 341, 145, null], "900 K": [573, 374, 177, 9]}, "third": {"300 K": [null, null, null, null], "600 K": [null, null, null, null], "900 K": [null, null, null, null]}}, "conductivity_over_relaxation_time_1e18_per_ohm_m_s": {"300 K": [0.04, 0.4, 3.8, null], "600 K": [0.038, 0.38, 3.6, null], "900 K": [0.036, 0.35, 3.4, 19]}, "conductivity_over_relaxation_time_by_axis_1e18_per_ohm_m_s": {"best conducting": {"300 K": [0.06, 0.61, 5.9, null], "600 K": [0.058, 0.58, 5.6, null], "900 K": [0.055, 0.54, 5.2, 30]}, "second": {"300 K": [0.058, 0.58, 5.7, null], "600 K": [0.055, 0.55, 5.3, null], "900 K": [0.052, 0.52, 5.0, 26]}, "third": {"300 K": [null, null, null, null], "600 K": [null, null, null, null], "900 K": [null, null, null, null]}}, "undoped_seebeck_coefficient_microvolt_per_K": {"900 K": -116}, "undoped_seebeck_coefficient_with_scattering_by_density_of_states_microvolt_per_K": {"900 K": 69}, "undoped_seebeck_coefficient_by_axis_microvolt_per_K": {"best conducting": {"900 K": -143}, "second": {"900 K": -90}, "third": {"900 K": null}}, "undoped_conductivity_over_relaxation_time_1e18_per_ohm_m_s": {"900 K": 0.00032}, "undoped_conductivity_over_relaxation_time_by_axis_1e18_per_ohm_m_s": {"best conducting": {"900 K": 0.00049}, "second": {"900 K": 0.00047}, "third": {"900 K": null}}, "undoped_carriers_of_each_sign_per_cm3": {"900 K": 4100000000000000.0}, "fermi_level_below_the_valence_band_top_eV": {"300 K": [-0.09, -0.03, 0.07, null], "600 K": [-0.22, -0.1, 0.05, null], "900 K": [-0.37, -0.19, 0.02, 0.49]}, "conductivity_mass_in_electron_masses": {"300 K": [0.71, 0.71, 0.73, null], "600 K": [0.74, 0.75, 0.77, null], "900 K": [0.79, 0.8, 0.83, 1.5]}, "seebeck_mass_in_electron_masses": {"300 K": [0.92, 0.9, 0.7, null], "600 K": [0.72, 0.71, 0.63, null], "900 K": [0.62, 0.62, 0.57, 0.13]}, "highest_power_factor_over_relaxation_time_1e10_W_per_m_K2_s": {"300 K": 4.3, "600 K": 7.9, "900 K": 11}, "doping_at_that_power_factor_per_cm3": {"300 K": 4e+19, "600 K": 7e+19, "900 K": 1e+20}, "seebeck_coefficient_at_that_power_factor_microvolt_per_K": {"300 K": 172, "600 K": 174, "900 K": 178}, "gap_of_these_bands_eV": 1.6}, "structure": {"cell": {"a": 6.281, "b": 6.312, "c": 14.055, "alpha": 102.6, "beta": 102.38, "gamma": 90.25}, "sites": [["Ba", "1a", 0, 0, 0], ["Ba", "1a", 0.0845, 0.6147, 0.1698], ["Ba", "1a", 0.1819, 0.2287, 0.321], ["Ba", "1a", 0.3598, 0.3812, 0.6905], ["Ba", "1a", 0.5073, 0.495, 0.0008], ["Ba", "1a", 0.6472, 0.7251, 0.3207], ["Ba", "1a", 0.7621, 0.3086, 0.4933], ["Ba", "1a", 0.8612, 0.9127, 0.6879], ["Bi", "1a", 0.2684, 0.805, 0.5044], ["Bi", "1a", 0.428, 0.9435, 0.8431], ["Bi", "1a", 0.5946, 0.1034, 0.1624], ["Bi", "1a", 0.9259, 0.4489, 0.8368], ["O", "1a", -0.0025, 0.5995, 0.4333], ["O", "1a", 0.0754, 0.0514, 0.5573], ["O", "1a", 0.0698, 0.5409, 0.987], ["O", "1a", 0.13, 0.6917, 0.8062], ["O", "1a", 0.1727, 0.2149, 0.8156], ["O", "1a", 0.3296, 0.9337, 0.1832], ["O", "1a", 0.4195, 0.3858, 0.1864], ["O", "1a", 0.4231, 0.7881, 0.6467], ["O", "1a", 0.4311, 0.0451, -0.0017], ["O", "1a", 0.4246, 0.0112, 0.4426], ["O", "1a", 0.4478, 0.5578, 0.4385], ["O", "1a", 0.6736, 0.6756, 0.8588], ["O", "1a", 0.7157, 0.1924, 0.8548], ["O", "1a", 0.7522, 0.8179, 0.1253], ["O", "1a", 0.7617, 0.1308, 0.3125], ["O", "1a", 0.783, 0.3551, 0.6841], ["O", "1a", 0.8417, 0.2823, 0.1337]], "relaxed_in": "r²SCAN", "starting_structure": "a calculated one from the Alexandria database"}, "ground_state": {"method": "r²SCAN", "program": "dft", "energy_above_hull_meV_per_atom": 12, "magnetic_order": "none"}, "notes_on_the_results": {"notes": ["The bands are r²SCAN's, corrected by a fit to HSE06's own levels at 35 k-points. Near the edges the fit misses a point that is left out of it by about 4 meV, on average.", "The bands have a gap of 1.60 eV, against a gap of 1.12 eV in r²SCAN with spin–orbit coupling.", "The sums count the calculated bands' states within 1.2 eV of the band edges, with BoltzTraP2's limit on the Fermi function's argument (fd._FD_XMAX) set to 60. For the second set, our script finds the mean squared velocity at each energy in bins of 0.005 meV, on up to eight randomly shifted k-meshes.", "BoltzTraP2 interpolated the bands from 616 k-points that symmetry leaves distinct, and misses further points near the edges by about 1 meV. The crystal's lattice planes lie up to 13.4 Å apart, so each k-point near a band edge was put on a line of 12 across the zone, at right angles to those planes. As a check, the sums were repeated with lines of half as many, and with a Fourier series that is smoother from one line to the next, each time with other random shifts. That changes the given tables of Seebeck coefficients and conductivities by 2% or less, with a coefficient's size taken as at least 86 μV/K and at most 500. Any that it changes by over 5%, or doesn't give, is null, as is an axis's coefficient wherever its conductivity is. So is any mass or power factor that rests on one, or itself changes by over 10%, or whose best doping isn't settled. The values along an axis are null wherever it conducts under 2% as well as the best, since the fit's errors of a few meV can exceed the bands' own dispersion along it.", "The undoped values hang on the gap, and the coefficient above all on the assumption that electrons and holes have the same relaxation time. At 900 K the two sets disagree even in its sign, so the bands alone don't settle it. At 900 K they hold only for a perfect crystal, since a real one's defects can outnumber so few carriers. At 300 and 600 K so few carriers cross the gap that they aren't given.", "A Seebeck coefficient is also null where the Fermi level would lie over 0.5 eV beyond the gap, which wasn't calculated.", "The values without an axis are for grains of all orientations side by side. In so low a symmetry the axes are the conductivity's principal ones, which are found anew at each doping and temperature. It can conduct under 5% as well along the third as it does at best, so the coefficient there is of little use."]}, "run_times": {"this_property": ["r²SCAN+SOC single point with band energies, 9 runs (29 atoms, 24 k-points): from 47 s (bands at 5 k-points) to 2.4 min (bands at 65 k-points) on 16 vCPUs (AMD EPYC), summing to 17 min.", "Gaussian-process model of a hybrid's correction to the bands, 3 runs: 2 s each on 4 vCPUs (AMD EPYC), summing to 6 s.", "HSE06+SOC single point with band energies, 5 runs (29 atoms, 9 k-points, bands at 6 k-points, light settings): 3.0 to 3.2 min each on 32 vCPUs (AMD EPYC), summing to 15 min.", "r²SCAN+SOC single point with band energies, 4 runs (29 atoms, 24 k-points): from 8.3 min to 9.2 min (both of those: bands at 61 k-points) on 16 vCPUs (Intel Xeon), summing to 36 min.", "BoltzTraP2, band interpolation and Boltzmann transport, 3 runs (29 atoms, 10 bands): from 10 s (409 irreducible k-points) to 13 s (616 irreducible k-points) on 4 vCPUs (Intel Xeon), summing to 34 s.", "Together these used 22 vCPU-hours."]}}